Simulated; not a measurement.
{"formula": "Ba2CuTeO6", "space_group": "I4/mmm", "property": "orbital make-up of the electronic states", "method": {"name": "r²SCAN, with Löwdin's projections of the states", "program": "our DFT code", "known_error": "In our tests on 61 crystals, our DFT code and VASP agreed within 0.05 eV on a centre and 1 point on a share nine times in ten, but another choice of orbitals often changes a share by 10 to 60% of itself, and typically moves a centre by 0.1 eV, or by 0.3 for an early metal's d and 0.7 for a metal's p."}, "notes": ["Our DFT code projects the states on free atoms' orbitals, made orthogonal by Löwdin's method, and our own script averages over energy, so counts and shares are approximate.", "A shell's centre is the mean energy of the middle 80% of its filled states, over all its element's atoms, and its marks are the means around their 10% and 90% points. Its count includes its share of the bonds, so a formally empty shell has one too.", "What a shell has below the lowest energy that is counted, as in the 2s bands of N, O and F, is left out, so its count can be short.", "Energies are from the valence-band top, and states are counted down to −12 eV, or −17 for Ba 5p and Te 5s. A shell may have gaps between its marks, so its centre is a mean and needn't be a level. Weight in a distant band can pull a mark far out, and the centre too.", "The shares of the highest filled and the lowest empty state are means over any states that are degenerate with them. Those within 0.3 eV can differ, since a flatter band nearby can outweigh that state.", "The rest of the states lies in shells that aren't named, such as most elements' outer s, or in no orbital, as between the atoms. Most metals' empty p shells aren't projected on, so their neighbours' counts and shares take in part of that weight.", "The empty d shell of Ba is projected on for the shares, and not for the counts.", "The d shell of Ba is wide enough to take in part of the neighbours' states, so its weight in the filled states can be too high.", "These states are calculated without spin–orbit coupling, which would split Ba 5p and Te 5p.", "The remaining notes are on the crystal's structure and ground state.", "A real form can lie above another if it is made at high pressure or temperature. DFT can also misrank two forms, as r²SCAN puts rutile above anatase, and hcp Co above bcc.", "r²SCAN can choose the wrong magnetic order, or give one to a crystal that really has none."], "caution": "The crystal's structure or ground state is in some doubt; see the notes after the results.", "structure": {"cell": {"a": 5.588, "c": 8.729}, "sites": [["Ba", "4d", 0, 0.5, 0.25], ["Cu", "2a", 0, 0, 0], ["Te", "2b", 0, 0, 0.5], ["O", "4e", 0, 0, 0.2813], ["O", "8h", 0.2524, 0.2524, 0]], "relaxed_in": "r²SCAN", "starting_structure": "a measured one from the Crystallography Open Database"}, "values": {"filled_shells": {"Ba 5p": {"electrons_per_atom": 5.9, "centre_eV": -10.53, "lower_mark_eV": -10.9, "upper_mark_eV": -9.1}, "Cu 3d": {"electrons_per_atom": 9.2, "centre_eV": -2.09, "lower_mark_eV": -4.1, "upper_mark_eV": -0.5}, "Te 5s": {"electrons_per_atom": 0.7, "centre_eV": -9.6, "lower_mark_eV": -10.6, "upper_mark_eV": -7.6}, "Te 5p": {"electrons_per_atom": 1.2, "centre_eV": -5.61, "lower_mark_eV": -6.5, "upper_mark_eV": -3.2}, "O 2p": {"electrons_per_atom": 5.2, "centre_eV": -2.32, "lower_mark_eV": -6.1, "upper_mark_eV": -0.6}}, "shares_within_0.3_eV_of_the_valence_band_top_percent": {"O 2p": 61, "Cu 3d": 35, "Ba 5d": 1, "the rest": 3}, "shares_within_0.3_eV_of_the_conduction_band_bottom_percent": {"Cu 3d": 61, "O 2p": 29, "Te 5p": 2, "Te 5s": 2, "Ba 5d": 1, "the rest": 6}, "shares_of_the_highest_filled_state_percent": {"Cu 3d": 51, "O 2p": 43, "the rest": 5}, "shares_of_the_lowest_empty_state_percent": {"Cu 3d": 62, "O 2p": 25, "Te 5s": 3, "Te 5p": 2, "Ba 5d": 1, "the rest": 7}}, "ground_state": {"method": "r²SCAN", "program": "our DFT code", "energy_above_hull_meV_per_atom": 7, "magnetic_order": "antiferromagnetic"}, "notes_on_the_results": {"notes": ["The highest energy at which Ba 5p holds most of the states is −10.17 eV, with no empty range between that and the next filled states.", "The remaining notes are on the crystal's structure and ground state.", "The crystal's relaxation began in space group I4/m with 10 atoms in the primitive cell, and ended within 0.03 Å of the higher symmetry of space group I4/mmm.", "The crystal lies 7 meV per atom above another structure of this formula, one from the Materials Project in space group P-1.", "Without a U, the gap in r²SCAN of a compound with moments on an open d shell can be several times too narrow."]}, "run_times": {"this_property": ["Our DFT code, r²SCAN single point with density of states, 2 runs (20 atoms, 100 k-points, 700-point k-mesh for the density of states, spin-polarised): 67 to 76 s each on 16 vCPUs (AMD EPYC).", "Of these, the runs added for the analysis of the shells (methods run: r²SCAN) used 20 vCPU-minutes.", "Of these, the runs added for the analysis of the band edges (methods run: r²SCAN) used 18 vCPU-minutes.", "A calculation may also rest on runs that weren't added for it."]}}